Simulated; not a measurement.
{"formula": "Sc6CO2N3", "space_group": "C2/m", "property": "electric field gradients and quadrupole couplings", "method": {"name": "r²SCAN", "program": "dft", "known_error": "In our tests on 74 crystals, 83 quadrupole couplings of various elements lay typically 10% from the measured ones, and within 25% four times in five, though small ones can be far off."}, "notes": ["The gradients are for atoms at rest. Vzz is the tensor's principal value of largest size. A coupling is the size of eQVzz/h, for the isotope's tabulated quadrupole moment Q (Stone, IAEA, INDC(NDS)-0833, 2021). A site's number counts its element's sites in the structure's order."], "caution": "Some of these results are doubtful; see the notes after them.", "values": {"sites": {"Sc1": {"Vzz_1e21_V_per_m2": -4.11, "asymmetry": 0.07, "Vzz_axis": "along its bonds to C and N", "isotope": "45Sc", "quadrupole_coupling_size_MHz": 21.8, "highest_NQR_line_MHz": 4.68}, "Sc2": {"Vzz_1e21_V_per_m2": -4.19, "asymmetry": 0.1, "Vzz_axis": "along its bonds to C and N", "isotope": "45Sc", "quadrupole_coupling_size_MHz": 22.3, "highest_NQR_line_MHz": 4.77}, "C": {"Vzz_1e21_V_per_m2": -0.2, "asymmetry": 0.48}, "O": {"Vzz_1e21_V_per_m2": 0.09, "asymmetry": 0.28, "isotope": "17O", "quadrupole_coupling_size_MHz": 0.055, "highest_NQR_line_MHz": 0.016}, "N1": {"Vzz_1e21_V_per_m2": 0.82, "asymmetry": 0.53, "isotope": "14N", "quadrupole_coupling_size_MHz": 0.406, "highest_NQR_line_MHz": 0.358}, "N2": {"Vzz_1e21_V_per_m2": 0.38, "asymmetry": 0.98, "isotope": "14N", "quadrupole_coupling_size_MHz": 0.189, "highest_NQR_line_MHz": 0.188}}}, "structure": {"cell": {"a": 5.521, "b": 9.56, "c": 5.522, "beta": 109.49}, "sites": [["Sc", "4i", 0.243, 0, 0.746], ["Sc", "8j", 0.2493, 0.1638, 0.2568], ["C", "2a", 0, 0, 0], ["O", "4g", 0, 0.3337, 0], ["N", "2d", 0, 0.5, 0.5], ["N", "4h", 0, 0.1672, 0.5]], "relaxed_in": "r²SCAN", "starting_structure": "a calculated one from the Alexandria database"}, "ground_state": {"method": "r²SCAN", "program": "dft", "energy_above_hull_meV_per_atom": 0, "magnetic_order": "none"}, "notes_on_the_results": {"notes": ["At C, O, N1 and N2, a coarser mesh of k-points may change the gradient by up to a quarter, or by 0.04 × 10²¹ V/m² where it is small.", "Where the asymmetry is near 1, Vzz's sign and axis say little."]}, "run_times": {"this_property": ["r²SCAN single point with electric field gradients, 2 runs (12 atoms): 9 s (9×9×9 k-mesh) and 16 s (1,584 k-points) on 16 vCPUs (AMD EPYC)."]}}